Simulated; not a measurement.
{"formula": "ZnAl2S4", "space_group": "Fd-3m", "property": "vacancy", "of": {"defect": "Al vacancy", "charge": 0}, "method": {"name": "r²SCAN supercell, relaxed in a fixed cell", "program": "dft", "known_error": "In 25 pure metals the vacancy's energy was 0.3 eV from the measured one on average and up to 1.1 eV off, and five vacancies other than O's in compounds with a gap were 0.2 to 1.1 eV too low; no alloy or metallic compound was checked, and of magnetic compounds only two oxides, whose O vacancies were 0.3 and 0.9 eV too high."}, "notes": ["It is in a supercell of 70 atoms that repeats every 10.0 Å.", "In the compound the chemical potential of Al is at most its element's, and wherever it is lower, the vacancy costs less by as much.", "Only the neutral defect was calculated, though in a crystal with a gap a charged one may cost less.", "The remaining notes are on the crystal's structure and ground state.", "The gap in r²SCAN is typically 20 to 30% too narrow, by our tests."], "values": {"formation_energy_with_its_atom_put_in_its_element_eV": 6.84, "the_same_with_no_atom_moved_eV": 7.31, "element_as": "fcc Al (space group Fm-3m)", "change_of_net_moment_muB": 1.0}, "structure": {"origin_choice": 2, "cell": {"a": 10.017}, "sites": [["Zn", "8a", 0.125, 0.125, 0.125], ["Al", "16d", 0.5, 0.5, 0.5], ["S", "32e", 0.2593, 0.2593, 0.2593]], "relaxed_in": "r²SCAN", "starting_structure": "a measured one from the Crystallography Open Database"}, "ground_state": {"method": "r²SCAN", "program": "dft", "energy_above_hull_meV_per_atom": 0, "magnetic_order": "none"}, "notes_on_the_results": {"notes": ["Relaxing moves the nearest atoms: 6 S by between 0.35 Å inwards and 0.15 Å outwards. That counts only the distance from the site, and the whole move is up to 0.76 Å. The distances that shorten by 0.4 Å or more, to under 3.6 Å, are 1 S–S from 3.55 to 2.10 Å and 2 S–Zn from 4.18 to 3.52 Å.", "The crystal's gap in r²SCAN is 2.92 eV, and the vacancy leaves 2.0 electrons in it, about 0.3 eV above the valence band, and 1.0 empty states in it, about 0.4 eV above the valence band. Further empty levels lie down to about 0.2 eV under the conduction band, and further filled levels lie up to about 0.2 eV above the valence band.", "A learned potential (PET-OMat) gave DFT its first guess. It also pushed the atoms around this vacancy to look for other minima, and the lowest that it reached in that way led DFT to the form that counts. Such a search can miss a still lower one. Two further starting structures for DFT had a new bond between two of the vacancy's anions. Those gave no clearly lower form. Also relaxed: the same site from its first guess, 0.32 eV higher (its largest move is Al's 0.08 Å); the same site from a starting structure with bonded anions, 0.82 eV higher (its largest move is S's 0.60 Å, its shortest new contact is S–S at 2.15 Å and its highest filled level lies about 0.5 eV above the valence band)."]}, "run_times": {"this_property": ["The learned potential PET-OMat, relaxations of a supercell with a vacancy (69 atoms, 1 defect position): 64 s on 16 vCPUs (AMD EPYC).", "r²SCAN relaxation in a fixed cell, 9 runs (4 k-points): from 17 s (69 atoms, 4 steps) to 51 s (69 atoms, spin-polarised, 7 steps) on 16 vCPUs (AMD EPYC), summing to 4.7 min.", "r²SCAN single point, 12 runs (69 atoms, spin-polarised): from 15 s (4 k-points) to 2.1 min (3×3×3 k-mesh) on 16 vCPUs (AMD EPYC), summing to 7.5 min.", "r²SCAN single point, 2 runs (14 atoms): 6 s (20 k-points) and 11 s (135 k-points) on 4 vCPUs (AMD EPYC).", "Together these used 3.6 vCPU-hours.", "Its runs, timed or not, include those on the perfect crystal, but not any shared ones behind its element's energy."]}}